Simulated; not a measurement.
{"material": "amorphous Ta₀.₉Si₀.₁O₂.₄₅ on 4H-SiC", "family": "amorphous insulators on GaN and silicon carbide", "design": {"channel": "4H-SiC", "host": "Ta", "guest": "Si", "share": 0.1, "nitrogen": 0}, "what": "one periodic stack of amorphous Ta₀.₉Si₀.₁O₂.₄₅ and 4H-SiC(0001), with two interfaces", "formula": "Ta24C120H24O78Si123", "method": "Quenched from the melt with the learned potential PET-MAD, and partly relaxed in r²SCAN with the channel's inner planes held. The barriers use this stack's line-up, HSE06 edges for the channel, and dielectric-dependent PBE0 edges for the vibrating glass. The channel is two mirrored halves, whose backs are capped with hydrogen and face each other across a gap.", "check_against_measurements": {"summary": "Barriers for holes were compared with 18 photoemission values from three groups, mostly of simple oxides on GaN. A change of insulator within one group's values was 0.63 eV off, against 1.03 eV for predicting no change, but among the metal oxides alone it was hardly better than predicting no change. Barriers for electrons failed the same check (1.6 eV off, no better than no change), and oxynitrides, the interface's own dipole and the other properties are unchecked.", "properties": {"barrier for holes": {"bar": "missed, with an error in a change of 0.63 eV, where 0.5 was allowed and predicting no change gives 1.03", "least_change_taken_as_resolved": "0.65 eV"}}, "failed": {"barrier for electrons": "an error in a change of 1.63 eV, against a bar of 0.50 and 1.60 for predicting no change"}}, "known_limit": "Against 12 measured cases on GaN and SiC, ten of this method's conduction edges were within about 0.8 eV, as often high as low. MgO's was about 3 eV too low, and that of an oxide of Al and Ti 1.5 eV too high. So a change in the barrier for electrons between insulators was no better than predicting none.", "caveats": ["By our own rule, a cell is partly crystallised if its cations' strongest Bragg peak is over half a perfect crystal's. Glassy ones have 0.15 to 0.4 of it, and some lie between.", "The hybrid's gaps of these glasses can miss those of real films by about 2 eV either way. Silica's is 9.9 eV against a measured 8.9 (Afanas'ev and Stesmans, 2000), and MgO's barriers on GaN are 2.3 eV for holes and 0.1 for electrons, against a measured 1.2 and 2.8 (Supardan and colleagues, 2019)."], "quench_ps": 13.8, "partly_crystallised": false, "strongest_bragg_peak_of_the_cations": 0.244, "barriers_ev": {"electrons": 0.579, "holes": 2.07}, "r2scan_gap_at_one_k_point_ev": 2.718, "largest_force_left_ev_angstrom": 0.062, "structure_from_learned_potential": {"lattice_angstrom": [[9.228, 5.328, 0.0], [-9.228, 5.328, 0.0], [0.0, 0.0, 45.915]], "sites_fractional": [["Si", 0.9974, 0.4981, 0.5977], ["Si", 0.1694, 0.8391, 0.5972], ["Si", 0.0054, 0.0006, 0.5951], ["Si", 0.1604, 0.3264, 0.5983], ["Si", 0.3349, 0.6691, 0.5976], ["Si", 0.3342, 0.1697, 0.5948], ["Si", 0.5082, 0.5068, 0.599], ["Si", 0.6665, 0.8357, 0.5956], ["Si", 0.4994, 0.9994, 0.5956], ["Si", 0.663, 0.3283, 0.5963], ["Si", 0.8344, 0.6722, 0.5958], ["Si", 0.834, 0.165, 0.5975], ["C", 0.1656, 0.6672, 0.5849], ["C", 0.3353, 0.0019, 0.5822], ["C", 0.1675, 0.1682, 0.5817], ["C", 0.3332, 0.4985, 0.5862], ["C", 0.4993, 0.8336, 0.5824], ["C", 0.502, 0.3381, 0.5834], ["C", 0.6675, 0.6699, 0.5822], ["C", 0.8363, 0.001, 0.5832], ["C", 0.6679, 0.1647, 0.5829], ["C", 0.8316, 0.5001, 0.5844], ["C", 0.0029, 0.8339, 0.5823], ["C", 0.9983, 0.3336, 0.5835], ["Si", 0.1663, 0.6666, 0.5427], ["Si", 0.3335, 0.0, 0.5416], ["Si", 0.1667, 0.1673, 0.5414], ["Si", 0.3334, 0.4994, 0.5433], ["Si", 0.4997, 0.8332, 0.5417], ["Si", 0.5005, 0.3349, 0.5422], ["Si", 0.6663, 0.6669, 0.5418], ["Si", 0.8339, 0.0003, 0.542], ["Si", 0.6671, 0.1662, 0.5419], ["Si", 0.833, 0.4998, 0.5425], ["Si", 0.0007, 0.8335, 0.5416], ["Si", 0.9996, 0.3333, 0.5424], ["C", 0.1667, 0.5, 0.5284], ["C", 0.3333, 0.8333, 0.5284], ["C", 0.1667, 1.0, 0.5284], ["C", 0.3333, 0.3333, 0.5284], ["C", 0.5, 0.6667, 0.5284], ["C", 0.5, 0.1667, 0.5284], ["C", 0.6667, 0.5, 0.5284], ["C", 0.8333, 0.8333, 0.5284], ["C", 0.6667, 1.0, 0.5284], ["C", 0.8333, 0.3333, 0.5284], ["C", 0.0, 0.6667, 0.5284], ["C", 0.0, 0.1667, 0.5284], ["Si", 0.1667, 0.5, 0.4872], ["Si", 0.3333, 0.8333, 0.4872], ["Si", 0.1667, 1.0, 0.4872], ["Si", 0.3333, 0.3333, 0.4872], ["Si", 0.5, 0.6667, 0.4872], ["Si", 0.5, 0.1667, 0.4872], ["Si", 0.6667, 0.5, 0.4872], ["Si", 0.8333, 0.8333, 0.4872], ["Si", 0.6667, 1.0, 0.4872], ["Si", 0.8333, 0.3333, 0.4872], ["Si", 0.0, 0.6667, 0.4872], ["Si", 0.0, 0.1667, 0.4872], ["C", 0.1667, 0.6667, 0.4734], ["C", 0.3333, 0.0, 0.4734], ["C", 0.1667, 0.1667, 0.4734], ["C", 0.3333, 0.5, 0.4734], ["C", 0.5, 0.8333, 0.4734], ["C", 0.5, 0.3333, 0.4734], ["C", 0.6667, 0.6667, 0.4734], ["C", 0.8333, 0.0, 0.4734], ["C", 0.6667, 0.1667, 0.4734], ["C", 0.8333, 0.5, 0.4734], ["C", 0.0, 0.8333, 0.4734], ["C", 0.0, 0.3333, 0.4734], ["Si", 0.1667, 0.6667, 0.4323], ["Si", 0.3333, 0.0, 0.4323], ["Si", 0.1667, 0.1667, 0.4323], ["Si", 0.3333, 0.5, 0.4323], ["Si", 0.5, 0.8333, 0.4323], ["Si", 0.5, 0.3333, 0.4323], ["Si", 0.6667, 0.6667, 0.4323], ["Si", 0.8333, 0.0, 0.4323], ["Si", 0.6667, 0.1667, 0.4323], ["Si", 0.8333, 0.5, 0.4323], ["Si", 0.0, 0.8333, 0.4323], ["Si", 0.0, 0.3333, 0.4323], ["C", 1.0, 0.5, 0.4187], ["C", 0.1667, 0.8333, 0.4187], ["C", 0.0, 0.0, 0.4187], ["C", 0.1667, 0.3333, 0.4187], ["C", 0.3333, 0.6667, 0.4187], ["C", 0.3333, 0.1667, 0.4187], ["C", 0.5, 0.5, 0.4187], ["C", 0.6667, 0.8333, 0.4187], ["C", 0.5, 1.0, 0.4187], ["C", 0.6667, 0.3333, 0.4187], ["C", 0.8333, 0.6667, 0.4187], ["C", 0.8333, 0.1667, 0.4187], ["Si", 1.0, 0.5, 0.3775], ["Si", 0.1667, 0.8333, 0.3775], ["Si", 0.0, 0.0, 0.3775], ["Si", 0.1667, 0.3333, 0.3775], ["Si", 0.3333, 0.6667, 0.3775], ["Si", 0.3333, 0.1667, 0.3775], ["Si", 0.5, 0.5, 0.3775], ["Si", 0.6667, 0.8333, 0.3775], ["Si", 0.5, 1.0, 0.3775], ["Si", 0.6667, 0.3333, 0.3775], ["Si", 0.8333, 0.6667, 0.3775], ["Si", 0.8333, 0.1667, 0.3775], ["C", 0.1667, 0.6667, 0.3638], ["C", 0.3333, 0.0, 0.3638], ["C", 0.1667, 0.1667, 0.3638], ["C", 0.3333, 0.5, 0.3638], ["C", 0.5, 0.8333, 0.3638], ["C", 0.5, 0.3333, 0.3638], ["C", 0.6667, 0.6667, 0.3638], ["C", 0.8333, 0.0, 0.3638], ["C", 0.6667, 0.1667, 0.3638], ["C", 0.8333, 0.5, 0.3638], ["C", 0.0, 0.8333, 0.3638], ["C", 0.0, 0.3333, 0.3638], ["H", 0.1667, 0.6667, 0.3405], ["H", 0.3333, 0.0, 0.3405], ["H", 0.1667, 0.1667, 0.3405], ["H", 0.3333, 0.5, 0.3405], ["H", 0.5, 0.8333, 0.3405], ["H", 0.5, 0.3333, 0.3405], ["H", 0.6667, 0.6667, 0.3405], ["H", 0.8333, 0.0, 0.3405], ["H", 0.6667, 0.1667, 0.3405], ["H", 0.8333, 0.5, 0.3405], ["H", 0.0, 0.8333, 0.3405], ["H", 0.0, 0.3333, 0.3405], ["Si", 0.0007, 0.5078, 0.999], ["Si", 0.1666, 0.8381, 0.9996], ["Si", 0.0013, 0.0062, 0.9992], ["Si", 0.1648, 0.3366, 0.9994], ["Si", 0.3326, 0.6676, 0.9995], ["Si", 0.3349, 0.1749, 0.001], ["Si", 0.4997, 0.5046, 0.0015], ["Si", 0.6678, 0.8367, 0.9997], ["Si", 0.502, 0.0096, 0.9981], ["Si", 0.6686, 0.3395, 0.0013], ["Si", 0.835, 0.6733, 0.0012], ["Si", 0.8345, 0.1716, 0.9994], ["C", 0.1684, 0.6711, 0.0132], ["C", 0.3345, 0.0054, 0.0128], ["C", 0.1668, 0.1712, 0.0135], ["C", 0.3311, 0.5017, 0.0139], ["C", 0.5003, 0.8389, 0.0119], ["C", 0.5014, 0.3387, 0.0146], ["C", 0.6675, 0.6716, 0.0142], ["C", 0.8334, 0.0035, 0.013], ["C", 0.6683, 0.1707, 0.0134], ["C", 0.8349, 0.5056, 0.014], ["C", 0.0016, 0.8403, 0.0139], ["C", 0.9996, 0.3391, 0.0129], ["Si", 0.167, 0.6671, 0.0545], ["Si", 0.3336, 0.0007, 0.0544], ["Si", 0.1666, 0.1673, 0.0547], ["Si", 0.3323, 0.4999, 0.0549], ["Si", 0.5, 0.8347, 0.0541], ["Si", 0.5001, 0.3342, 0.0553], ["Si", 0.667, 0.6677, 0.0551], ["Si", 0.8332, 0.0003, 0.0545], ["Si", 0.667, 0.1669, 0.0546], ["Si", 0.8339, 0.5008, 0.0549], ["Si", 0.0005, 0.835, 0.0548], ["Si", 0.9999, 0.3347, 0.0544], ["C", 0.1667, 0.5, 0.0684], ["C", 0.3333, 0.8333, 0.0684], ["C", 0.1667, 1.0, 0.0684], ["C", 0.3333, 0.3333, 0.0684], ["C", 0.5, 0.6667, 0.0684], ["C", 0.5, 0.1667, 0.0684], ["C", 0.6667, 0.5, 0.0684], ["C", 0.8333, 0.8333, 0.0684], ["C", 0.6667, 1.0, 0.0684], ["C", 0.8333, 0.3333, 0.0684], ["C", 0.0, 0.6667, 0.0684], ["C", 0.0, 0.1667, 0.0684], ["Si", 0.1667, 0.5, 0.1097], ["Si", 0.3333, 0.8333, 0.1097], ["Si", 0.1667, 1.0, 0.1097], ["Si", 0.3333, 0.3333, 0.1097], ["Si", 0.5, 0.6667, 0.1097], ["Si", 0.5, 0.1667, 0.1097], ["Si", 0.6667, 0.5, 0.1097], ["Si", 0.8333, 0.8333, 0.1097], ["Si", 0.6667, 1.0, 0.1097], ["Si", 0.8333, 0.3333, 0.1097], ["Si", 0.0, 0.6667, 0.1097], ["Si", 0.0, 0.1667, 0.1097], ["C", 0.1667, 0.6667, 0.1234], ["C", 0.3333, 0.0, 0.1234], ["C", 0.1667, 0.1667, 0.1234], ["C", 0.3333, 0.5, 0.1234], ["C", 0.5, 0.8333, 0.1234], ["C", 0.5, 0.3333, 0.1234], ["C", 0.6667, 0.6667, 0.1234], ["C", 0.8333, 0.0, 0.1234], ["C", 0.6667, 0.1667, 0.1234], ["C", 0.8333, 0.5, 0.1234], ["C", 0.0, 0.8333, 0.1234], ["C", 0.0, 0.3333, 0.1234], ["Si", 0.1667, 0.6667, 0.1645], ["Si", 0.3333, 0.0, 0.1645], ["Si", 0.1667, 0.1667, 0.1645], ["Si", 0.3333, 0.5, 0.1645], ["Si", 0.5, 0.8333, 0.1645], ["Si", 0.5, 0.3333, 0.1645], ["Si", 0.6667, 0.6667, 0.1645], ["Si", 0.8333, 0.0, 0.1645], ["Si", 0.6667, 0.1667, 0.1645], ["Si", 0.8333, 0.5, 0.1645], ["Si", 0.0, 0.8333, 0.1645], ["Si", 0.0, 0.3333, 0.1645], ["C", 1.0, 0.5, 0.1781], ["C", 0.1667, 0.8333, 0.1781], ["C", 0.0, 0.0, 0.1781], ["C", 0.1667, 0.3333, 0.1781], ["C", 0.3333, 0.6667, 0.1781], ["C", 0.3333, 0.1667, 0.1781], ["C", 0.5, 0.5, 0.1781], ["C", 0.6667, 0.8333, 0.1781], ["C", 0.5, 1.0, 0.1781], ["C", 0.6667, 0.3333, 0.1781], ["C", 0.8333, 0.6667, 0.1781], ["C", 0.8333, 0.1667, 0.1781], ["Si", 1.0, 0.5, 0.2194], ["Si", 0.1667, 0.8333, 0.2194], ["Si", 0.0, 0.0, 0.2194], ["Si", 0.1667, 0.3333, 0.2194], ["Si", 0.3333, 0.6667, 0.2194], ["Si", 0.3333, 0.1667, 0.2194], ["Si", 0.5, 0.5, 0.2194], ["Si", 0.6667, 0.8333, 0.2194], ["Si", 0.5, 1.0, 0.2194], ["Si", 0.6667, 0.3333, 0.2194], ["Si", 0.8333, 0.6667, 0.2194], ["Si", 0.8333, 0.1667, 0.2194], ["C", 0.1667, 0.6667, 0.2331], ["C", 0.3333, 0.0, 0.2331], ["C", 0.1667, 0.1667, 0.2331], ["C", 0.3333, 0.5, 0.2331], ["C", 0.5, 0.8333, 0.2331], ["C", 0.5, 0.3333, 0.2331], ["C", 0.6667, 0.6667, 0.2331], ["C", 0.8333, 0.0, 0.2331], ["C", 0.6667, 0.1667, 0.2331], ["C", 0.8333, 0.5, 0.2331], ["C", 0.0, 0.8333, 0.2331], ["C", 0.0, 0.3333, 0.2331], ["H", 0.1667, 0.6667, 0.2564], ["H", 0.3333, 0.0, 0.2564], ["H", 0.1667, 0.1667, 0.2564], ["H", 0.3333, 0.5, 0.2564], ["H", 0.5, 0.8333, 0.2564], ["H", 0.5, 0.3333, 0.2564], ["H", 0.6667, 0.6667, 0.2564], ["H", 0.8333, 0.0, 0.2564], ["H", 0.6667, 0.1667, 0.2564], ["H", 0.8333, 0.5, 0.2564], ["H", 0.0, 0.8333, 0.2564], ["H", 0.0, 0.3333, 0.2564], ["O", 0.3269, 0.1639, 0.6297], ["Ta", 0.7198, 0.9946, 0.8135], ["Ta", 0.0721, 0.9787, 0.8214], ["O", 0.6563, 0.3327, 0.966], ["Ta", 0.3978, 0.9613, 0.8305], ["O", 0.6582, 0.8359, 0.6314], ["O", 0.4812, 0.5128, 0.7738], ["O", 0.2663, 0.5753, 0.8844], ["O", 0.3834, 0.3011, 0.8121], ["O", 0.5313, 0.5648, 0.9123], ["O", 0.6246, 0.7756, 0.8116], ["O", 0.4626, 0.7878, 0.9129], ["O", 0.5464, 0.5368, 0.6343], ["O", 0.0462, 0.9548, 0.7805], ["O", 0.261, 0.9925, 0.8136], ["Ta", 0.5045, 0.6713, 0.9419], ["O", 0.1885, 0.6346, 0.7465], ["Ta", 0.4656, 0.8183, 0.6641], ["O", 0.1457, 0.321, 0.9639], ["O", 0.0366, 0.5748, 0.6958], ["O", 0.8356, 0.1537, 0.6335], ["Ta", 0.8476, 0.5698, 0.8193], ["O", 0.1743, 0.734, 0.9102], ["Ta", 0.1623, 0.7615, 0.7182], ["O", 0.9848, 0.2795, 0.6838], ["O", 0.6432, 0.2948, 0.6313], ["O", 0.659, 0.8201, 0.9631], ["O", 0.0259, 0.8593, 0.9166], ["O", 0.4039, 0.1048, 0.678], ["Ta", 0.0288, 0.3476, 0.8094], ["O", 0.5077, 0.0401, 0.9623], ["O", 0.2374, 0.2623, 0.7625], ["O", 0.5387, 0.7085, 0.6797], ["O", 0.0755, 0.162, 0.8102], ["O", 0.8141, 0.9905, 0.7795], ["O", 0.8638, 0.0363, 0.908], ["Si", 0.3162, 0.7379, 0.8949], ["O", 0.6097, 0.01, 0.6795], ["O", 0.5026, 0.7692, 0.7594], ["O", 0.5268, 0.4152, 0.8602], ["O", 0.8042, 0.5469, 0.8588], ["Ta", 0.1899, 0.9253, 0.8949], ["Ta", 0.9945, 0.1719, 0.9392], ["O", 0.9843, 0.4854, 0.634], ["Ta", 0.4981, 0.1972, 0.9419], ["O", 0.8832, 0.9686, 0.8411], ["Ta", 0.9862, 0.6778, 0.9404], ["Ta", 0.5846, 0.1567, 0.6629], ["O", 0.6336, 0.9468, 0.8566], ["O", 0.1235, 0.2904, 0.6326], ["O", 0.9907, 0.2773, 0.7706], ["O", 0.8549, 0.9265, 0.6759], ["O", 0.3019, 0.7716, 0.8086], ["O", 0.7333, 0.735, 0.8818], ["Ta", 0.664, 0.5181, 0.8908], ["Si", 0.5157, 0.3169, 0.8322], ["O", 0.6642, 0.3929, 0.8136], ["Ta", 0.9811, 0.1274, 0.6592], ["O", 0.8329, 0.6945, 0.6308], ["Ta", 0.0338, 0.1196, 0.766], ["Ta", 0.3409, 0.7768, 0.7687], ["O", 0.3528, 0.1965, 0.965], ["Ta", 0.9387, 0.4183, 0.6728], ["O", 0.4998, 0.9953, 0.6319], ["O", 0.8387, 0.569, 0.9137], ["O", 0.1785, 0.8672, 0.6324], ["O", 0.5821, 0.3306, 0.9111], ["O", 0.1485, 0.1433, 0.6769], ["O", 0.3145, 0.9045, 0.7436], ["O", 0.1499, 0.8285, 0.9646], ["O", 0.9771, 0.4982, 0.8102], ["O", 0.0234, 0.0064, 0.6307], ["Ta", 0.1276, 0.3745, 0.8891], ["O", 0.3498, 0.6929, 0.6328], ["O", 0.0014, 0.028, 0.9635], ["O", 0.9773, 0.7759, 0.8269], ["O", 0.3501, 0.0618, 0.9139], ["O", 0.4902, 0.1586, 0.8432], ["O", 0.8339, 0.1937, 0.8196], ["O", 0.9838, 0.3376, 0.9146], ["O", 0.2381, 0.4476, 0.8017], ["Ta", 0.6952, 0.7023, 0.6573], ["O", 0.1545, 0.0085, 0.863], ["O", 0.3417, 0.6553, 0.9636], ["O", 0.547, 0.9988, 0.8023], ["O", 0.7748, 0.6451, 0.7888], ["O", 0.9952, 0.7522, 0.735], ["O", 0.7426, 0.3182, 0.6833], ["O", 0.1578, 0.2375, 0.9078], ["O", 0.0592, 0.3283, 0.8522], ["O", 0.8467, 0.1703, 0.9636], ["O", 0.7816, 0.6644, 0.6886], ["Si", 0.3334, 0.3794, 0.7879], ["O", 0.7414, 0.7716, 0.7386], ["O", 0.9977, 0.5315, 0.9635], ["Ta", 0.6411, 0.7013, 0.7761], ["Ta", 0.7745, 0.9194, 0.8754], ["O", 0.4984, 0.5203, 0.9664], ["O", 0.3263, 0.8576, 0.8692], ["O", 0.1119, 0.8807, 0.6901], ["Ta", 0.8985, 0.8368, 0.7143], ["Ta", 0.2124, 0.0238, 0.6596], ["O", 0.8472, 0.6816, 0.9657], ["O", 0.9894, 0.0343, 0.7278], ["O", 0.3157, 0.7902, 0.6881]]}, "structure_after_r2scan": {"lattice_angstrom": [[9.228, 5.328, 0.0], [-9.228, 5.328, 0.0], [0.0, 0.0, 45.915]], "sites_fractional": [["Si", 0.9975, 0.4959, 0.5979], ["Si", 0.169, 0.8364, 0.5972], ["Si", 0.0047, 0.9977, 0.5948], ["Si", 0.1601, 0.3234, 0.5984], ["Si", 0.3346, 0.6667, 0.5977], ["Si", 0.3335, 0.1671, 0.5951], ["Si", 0.5074, 0.5038, 0.5988], ["Si", 0.666, 0.8332, 0.5958], ["Si", 0.4996, 0.9974, 0.5955], ["Si", 0.6626, 0.3261, 0.5967], ["Si", 0.8346, 0.6699, 0.5956], ["Si", 0.8339, 0.1633, 0.5977], ["C", 0.1656, 0.6652, 0.585], ["C", 0.3352, 0.0, 0.5825], ["C", 0.1675, 0.166, 0.5818], ["C", 0.3326, 0.4962, 0.5863], ["C", 0.4992, 0.8316, 0.5825], ["C", 0.5013, 0.3352, 0.5836], ["C", 0.6672, 0.6678, 0.5823], ["C", 0.8355, 0.9988, 0.5834], ["C", 0.6681, 0.1632, 0.583], ["C", 0.8314, 0.4978, 0.5846], ["C", 0.0027, 0.8316, 0.5821], ["C", 0.9987, 0.3317, 0.5837], ["Si", 0.1662, 0.6663, 0.5428], ["Si", 0.3335, 0.9997, 0.5417], ["Si", 0.1668, 0.1669, 0.5415], ["Si", 0.3331, 0.4988, 0.5433], ["Si", 0.4997, 0.8329, 0.5417], ["Si", 0.5003, 0.3343, 0.5423], ["Si", 0.6663, 0.6667, 0.5418], ["Si", 0.8337, 0.9999, 0.542], ["Si", 0.6672, 0.166, 0.542], ["Si", 0.8328, 0.4993, 0.5425], ["Si", 0.0007, 0.8331, 0.5416], ["Si", 0.9996, 0.3329, 0.5425], ["C", 0.1667, 0.5, 0.5284], ["C", 0.3333, 0.8333, 0.5284], ["C", 0.1667, 1.0, 0.5284], ["C", 0.3333, 0.3333, 0.5284], ["C", 0.5, 0.6667, 0.5284], ["C", 0.5, 0.1667, 0.5284], ["C", 0.6667, 0.5, 0.5284], ["C", 0.8333, 0.8333, 0.5284], ["C", 0.6667, 1.0, 0.5284], ["C", 0.8333, 0.3333, 0.5284], ["C", 0.0, 0.6667, 0.5284], ["C", 0.0, 0.1667, 0.5284], ["Si", 0.1667, 0.5, 0.4872], ["Si", 0.3333, 0.8333, 0.4872], ["Si", 0.1667, 1.0, 0.4872], ["Si", 0.3333, 0.3333, 0.4872], ["Si", 0.5, 0.6667, 0.4872], ["Si", 0.5, 0.1667, 0.4872], ["Si", 0.6667, 0.5, 0.4872], ["Si", 0.8333, 0.8333, 0.4872], ["Si", 0.6667, 1.0, 0.4872], ["Si", 0.8333, 0.3333, 0.4872], ["Si", 0.0, 0.6667, 0.4872], ["Si", 0.0, 0.1667, 0.4872], ["C", 0.1667, 0.6667, 0.4734], ["C", 0.3333, 0.0, 0.4734], ["C", 0.1667, 0.1667, 0.4734], ["C", 0.3333, 0.5, 0.4734], ["C", 0.5, 0.8333, 0.4734], ["C", 0.5, 0.3333, 0.4734], ["C", 0.6667, 0.6667, 0.4734], ["C", 0.8333, 0.0, 0.4734], ["C", 0.6667, 0.1667, 0.4734], ["C", 0.8333, 0.5, 0.4734], ["C", 0.0, 0.8333, 0.4734], ["C", 0.0, 0.3333, 0.4734], ["Si", 0.1667, 0.6667, 0.4323], ["Si", 0.3333, 0.0, 0.4323], ["Si", 0.1667, 0.1667, 0.4323], ["Si", 0.3333, 0.5, 0.4323], ["Si", 0.5, 0.8333, 0.4323], ["Si", 0.5, 0.3333, 0.4323], ["Si", 0.6667, 0.6667, 0.4323], ["Si", 0.8333, 0.0, 0.4323], ["Si", 0.6667, 0.1667, 0.4323], ["Si", 0.8333, 0.5, 0.4323], ["Si", 0.0, 0.8333, 0.4323], ["Si", 0.0, 0.3333, 0.4323], ["C", 1.0, 0.5, 0.4187], ["C", 0.1667, 0.8333, 0.4187], ["C", 0.0, 0.0, 0.4187], ["C", 0.1667, 0.3333, 0.4187], ["C", 0.3333, 0.6667, 0.4187], ["C", 0.3333, 0.1667, 0.4187], ["C", 0.5, 0.5, 0.4187], ["C", 0.6667, 0.8333, 0.4187], ["C", 0.5, 1.0, 0.4187], ["C", 0.6667, 0.3333, 0.4187], ["C", 0.8333, 0.6667, 0.4187], ["C", 0.8333, 0.1667, 0.4187], ["Si", 1.0, 0.5, 0.3775], ["Si", 0.1667, 0.8333, 0.3775], ["Si", 0.0, 0.0, 0.3775], ["Si", 0.1667, 0.3333, 0.3775], ["Si", 0.3333, 0.6667, 0.3775], ["Si", 0.3333, 0.1667, 0.3775], ["Si", 0.5, 0.5, 0.3775], ["Si", 0.6667, 0.8333, 0.3775], ["Si", 0.5, 1.0, 0.3775], ["Si", 0.6667, 0.3333, 0.3775], ["Si", 0.8333, 0.6667, 0.3775], ["Si", 0.8333, 0.1667, 0.3775], ["C", 0.1667, 0.6667, 0.3638], ["C", 0.3333, 0.0, 0.3638], ["C", 0.1667, 0.1667, 0.3638], ["C", 0.3333, 0.5, 0.3638], ["C", 0.5, 0.8333, 0.3638], ["C", 0.5, 0.3333, 0.3638], ["C", 0.6667, 0.6667, 0.3638], ["C", 0.8333, 0.0, 0.3638], ["C", 0.6667, 0.1667, 0.3638], ["C", 0.8333, 0.5, 0.3638], ["C", 0.0, 0.8333, 0.3638], ["C", 0.0, 0.3333, 0.3638], ["H", 0.1667, 0.6667, 0.3405], ["H", 0.3333, 0.0, 0.3405], ["H", 0.1667, 0.1667, 0.3405], ["H", 0.3333, 0.5, 0.3405], ["H", 0.5, 0.8333, 0.3405], ["H", 0.5, 0.3333, 0.3405], ["H", 0.6667, 0.6667, 0.3405], ["H", 0.8333, 0.0, 0.3405], ["H", 0.6667, 0.1667, 0.3405], ["H", 0.8333, 0.5, 0.3405], ["H", 0.0, 0.8333, 0.3405], ["H", 0.0, 0.3333, 0.3405], ["Si", 0.9993, 0.5034, 0.9993], ["Si", 0.1648, 0.8336, 0.9998], ["Si", 0.9991, 0.0007, 0.9998], ["Si", 0.1618, 0.3309, 0.9991], ["Si", 0.3319, 0.6635, 0.9995], ["Si", 0.3338, 0.1705, 0.001], ["Si", 0.4978, 0.4998, 0.002], ["Si", 0.6661, 0.8321, 1.0], ["Si", 0.5005, 0.0047, 0.9988], ["Si", 0.6665, 0.3351, 0.0015], ["Si", 0.8335, 0.6688, 0.0015], ["Si", 0.8325, 0.1669, 0.9995], ["C", 0.1678, 0.6674, 0.0132], ["C", 0.3328, 0.0013, 0.013], ["C", 0.1656, 0.167, 0.0134], ["C", 0.3288, 0.4971, 0.0139], ["C", 0.4991, 0.835, 0.012], ["C", 0.4998, 0.3349, 0.0148], ["C", 0.6663, 0.6676, 0.0143], ["C", 0.8316, 0.9994, 0.0132], ["C", 0.6673, 0.1671, 0.0136], ["C", 0.8332, 0.5015, 0.014], ["C", 1.0, 0.8361, 0.0141], ["C", 0.9979, 0.3352, 0.0128], ["Si", 0.167, 0.6665, 0.0544], ["Si", 0.3331, 0.9999, 0.0545], ["Si", 0.1665, 0.1666, 0.0547], ["Si", 0.3315, 0.4989, 0.0548], ["Si", 0.4997, 0.8339, 0.0542], ["Si", 0.4998, 0.3335, 0.0554], ["Si", 0.6669, 0.6671, 0.0551], ["Si", 0.8327, 0.9995, 0.0546], ["Si", 0.6669, 0.1663, 0.0547], ["Si", 0.8335, 0.5, 0.055], ["Si", 0.0002, 0.8343, 0.0549], ["Si", 0.9996, 0.334, 0.0543], ["C", 0.1667, 0.5, 0.0684], ["C", 0.3333, 0.8333, 0.0684], ["C", 0.1667, 1.0, 0.0684], ["C", 0.3333, 0.3333, 0.0684], ["C", 0.5, 0.6667, 0.0684], ["C", 0.5, 0.1667, 0.0684], ["C", 0.6667, 0.5, 0.0684], ["C", 0.8333, 0.8333, 0.0684], ["C", 0.6667, 1.0, 0.0684], ["C", 0.8333, 0.3333, 0.0684], ["C", 0.0, 0.6667, 0.0684], ["C", 0.0, 0.1667, 0.0684], ["Si", 0.1667, 0.5, 0.1097], ["Si", 0.3333, 0.8333, 0.1097], ["Si", 0.1667, 1.0, 0.1097], ["Si", 0.3333, 0.3333, 0.1097], ["Si", 0.5, 0.6667, 0.1097], ["Si", 0.5, 0.1667, 0.1097], ["Si", 0.6667, 0.5, 0.1097], ["Si", 0.8333, 0.8333, 0.1097], ["Si", 0.6667, 1.0, 0.1097], ["Si", 0.8333, 0.3333, 0.1097], ["Si", 0.0, 0.6667, 0.1097], ["Si", 0.0, 0.1667, 0.1097], ["C", 0.1667, 0.6667, 0.1234], ["C", 0.3333, 0.0, 0.1234], ["C", 0.1667, 0.1667, 0.1234], ["C", 0.3333, 0.5, 0.1234], ["C", 0.5, 0.8333, 0.1234], ["C", 0.5, 0.3333, 0.1234], ["C", 0.6667, 0.6667, 0.1234], ["C", 0.8333, 0.0, 0.1234], ["C", 0.6667, 0.1667, 0.1234], ["C", 0.8333, 0.5, 0.1234], ["C", 0.0, 0.8333, 0.1234], ["C", 0.0, 0.3333, 0.1234], ["Si", 0.1667, 0.6667, 0.1645], ["Si", 0.3333, 0.0, 0.1645], ["Si", 0.1667, 0.1667, 0.1645], ["Si", 0.3333, 0.5, 0.1645], ["Si", 0.5, 0.8333, 0.1645], ["Si", 0.5, 0.3333, 0.1645], ["Si", 0.6667, 0.6667, 0.1645], ["Si", 0.8333, 0.0, 0.1645], ["Si", 0.6667, 0.1667, 0.1645], ["Si", 0.8333, 0.5, 0.1645], ["Si", 0.0, 0.8333, 0.1645], ["Si", 0.0, 0.3333, 0.1645], ["C", 1.0, 0.5, 0.1781], ["C", 0.1667, 0.8333, 0.1781], ["C", 0.0, 0.0, 0.1781], ["C", 0.1667, 0.3333, 0.1781], ["C", 0.3333, 0.6667, 0.1781], ["C", 0.3333, 0.1667, 0.1781], ["C", 0.5, 0.5, 0.1781], ["C", 0.6667, 0.8333, 0.1781], ["C", 0.5, 1.0, 0.1781], ["C", 0.6667, 0.3333, 0.1781], ["C", 0.8333, 0.6667, 0.1781], ["C", 0.8333, 0.1667, 0.1781], ["Si", 1.0, 0.5, 0.2194], ["Si", 0.1667, 0.8333, 0.2194], ["Si", 0.0, 0.0, 0.2194], ["Si", 0.1667, 0.3333, 0.2194], ["Si", 0.3333, 0.6667, 0.2194], ["Si", 0.3333, 0.1667, 0.2194], ["Si", 0.5, 0.5, 0.2194], ["Si", 0.6667, 0.8333, 0.2194], ["Si", 0.5, 1.0, 0.2194], ["Si", 0.6667, 0.3333, 0.2194], ["Si", 0.8333, 0.6667, 0.2194], ["Si", 0.8333, 0.1667, 0.2194], ["C", 0.1667, 0.6667, 0.2331], ["C", 0.3333, 0.0, 0.2331], ["C", 0.1667, 0.1667, 0.2331], ["C", 0.3333, 0.5, 0.2331], ["C", 0.5, 0.8333, 0.2331], ["C", 0.5, 0.3333, 0.2331], ["C", 0.6667, 0.6667, 0.2331], ["C", 0.8333, 0.0, 0.2331], ["C", 0.6667, 0.1667, 0.2331], ["C", 0.8333, 0.5, 0.2331], ["C", 0.0, 0.8333, 0.2331], ["C", 0.0, 0.3333, 0.2331], ["H", 0.1667, 0.6667, 0.2564], ["H", 0.3333, 0.0, 0.2564], ["H", 0.1667, 0.1667, 0.2564], ["H", 0.3333, 0.5, 0.2564], ["H", 0.5, 0.8333, 0.2564], ["H", 0.5, 0.3333, 0.2564], ["H", 0.6667, 0.6667, 0.2564], ["H", 0.8333, 0.0, 0.2564], ["H", 0.6667, 0.1667, 0.2564], ["H", 0.8333, 0.5, 0.2564], ["H", 0.0, 0.8333, 0.2564], ["H", 0.0, 0.3333, 0.2564], ["O", 0.3256, 0.1603, 0.6304], ["Ta", 0.7174, 0.9684, 0.8113], ["Ta", 0.0708, 0.955, 0.8221], ["O", 0.6517, 0.3254, 0.9662], ["Ta", 0.4027, 0.9338, 0.8304], ["O", 0.6566, 0.8312, 0.6318], ["O", 0.4847, 0.4843, 0.774], ["O", 0.26, 0.5566, 0.8853], ["O", 0.3822, 0.2721, 0.8124], ["O", 0.535, 0.5528, 0.9128], ["O", 0.6283, 0.7503, 0.8107], ["O", 0.4622, 0.7742, 0.9121], ["O", 0.5458, 0.5312, 0.6341], ["O", 0.0558, 0.9347, 0.7808], ["O", 0.2581, 0.96, 0.8158], ["Ta", 0.5053, 0.6613, 0.9422], ["O", 0.1975, 0.6231, 0.7466], ["Ta", 0.4722, 0.8132, 0.6633], ["O", 0.1381, 0.3091, 0.9637], ["O", 0.045, 0.5621, 0.6962], ["O", 0.8347, 0.1514, 0.634], ["Ta", 0.8488, 0.5443, 0.8197], ["O", 0.1735, 0.721, 0.9111], ["Ta", 0.1717, 0.7497, 0.7182], ["O", 0.9889, 0.2685, 0.6843], ["O", 0.6418, 0.2918, 0.6317], ["O", 0.656, 0.8119, 0.9634], ["O", 0.028, 0.8495, 0.9164], ["O", 0.4068, 0.0979, 0.6784], ["Ta", 0.0288, 0.3194, 0.8091], ["O", 0.5057, 0.031, 0.9629], ["O", 0.241, 0.2358, 0.7627], ["O", 0.5413, 0.7021, 0.6801], ["O", 0.0721, 0.1367, 0.8105], ["O", 0.8174, 0.9637, 0.7785], ["O", 0.8539, 0.0166, 0.9074], ["Si", 0.3115, 0.7199, 0.8952], ["O", 0.6143, 0.0044, 0.6792], ["O", 0.5046, 0.7414, 0.759], ["O", 0.5252, 0.3896, 0.8601], ["O", 0.8034, 0.5244, 0.8591], ["Ta", 0.1914, 0.9127, 0.8945], ["Ta", 0.9868, 0.1563, 0.9392], ["O", 0.986, 0.4813, 0.6341], ["Ta", 0.4966, 0.1861, 0.9424], ["O", 0.876, 0.9473, 0.8412], ["Ta", 0.9843, 0.6705, 0.9408], ["Ta", 0.5889, 0.1522, 0.6629], ["O", 0.619, 0.9226, 0.8538], ["O", 0.1226, 0.2833, 0.6329], ["O", 0.9932, 0.2514, 0.7703], ["O", 0.8562, 0.9121, 0.6758], ["O", 0.304, 0.7443, 0.8089], ["O", 0.726, 0.7168, 0.8801], ["Ta", 0.6619, 0.5014, 0.8906], ["Si", 0.5164, 0.2909, 0.8323], ["O", 0.6656, 0.3694, 0.8139], ["Ta", 0.9814, 0.1182, 0.6588], ["O", 0.8349, 0.6918, 0.6307], ["Ta", 0.0381, 0.0948, 0.7655], ["Ta", 0.3518, 0.7634, 0.7689], ["O", 0.3519, 0.1881, 0.965], ["Ta", 0.9442, 0.4083, 0.6726], ["O", 0.5014, 0.9917, 0.6319], ["O", 0.8361, 0.5602, 0.9139], ["O", 0.1792, 0.8618, 0.6326], ["O", 0.584, 0.3168, 0.9111], ["O", 0.1465, 0.1315, 0.6773], ["O", 0.3221, 0.8909, 0.744], ["O", 0.1468, 0.8215, 0.9649], ["O", 0.9773, 0.4709, 0.8112], ["O", 0.0208, 0.9994, 0.6305], ["Ta", 0.123, 0.3543, 0.8888], ["O", 0.3495, 0.6871, 0.633], ["O", 0.9956, 0.016, 0.9638], ["O", 0.973, 0.7535, 0.828], ["O", 0.3473, 0.0491, 0.9144], ["O", 0.4942, 0.1327, 0.8424], ["O", 0.8295, 0.1667, 0.8182], ["O", 0.9764, 0.3184, 0.9135], ["O", 0.2393, 0.4189, 0.802], ["Ta", 0.6958, 0.694, 0.657], ["O", 0.1541, 0.9973, 0.863], ["O", 0.3441, 0.6509, 0.9636], ["O", 0.5419, 0.9682, 0.7989], ["O", 0.7781, 0.6196, 0.7888], ["O", 0.0001, 0.7344, 0.7347], ["O", 0.7485, 0.3113, 0.6834], ["O", 0.1511, 0.2191, 0.9091], ["O", 0.0541, 0.3021, 0.8521], ["O", 0.8417, 0.1605, 0.9637], ["O", 0.7799, 0.6475, 0.6878], ["Si", 0.336, 0.353, 0.788], ["O", 0.7489, 0.7472, 0.7385], ["O", 0.9964, 0.5242, 0.9637], ["Ta", 0.6445, 0.6741, 0.7752], ["Ta", 0.7615, 0.8997, 0.8747], ["O", 0.4962, 0.5119, 0.9668], ["O", 0.3222, 0.8376, 0.8694], ["O", 0.1154, 0.8708, 0.6906], ["Ta", 0.904, 0.816, 0.713], ["Ta", 0.2169, 0.0175, 0.6598], ["O", 0.8458, 0.675, 0.9659], ["O", 0.9905, 0.0117, 0.7278], ["O", 0.3226, 0.7858, 0.688]]}, "definitions": "The barrier for holes is the channel's valence edge less the insulator's, and that for electrons is the insulator's conduction edge less the channel's. By our own rule, the glass's valence edge passes over one filled level for every 20 anions, which in oxides usually puts it 0.2 to 0.7 eV under the highest, and with nitrogen can put it further. Its conduction edge passes over up to as many empty levels that are spread over fewer than ten atoms.", "run_times": ["r²SCAN and HSE06 on the channel's crystal (8 atoms): 8 s on 16 vCPUs (Intel Xeon).", "melt, quench and vibrations of the glass with PET-MAD, 6 runs (100 atoms): 1,555 to 1,980 s each on 4 vCPUs (AMD EPYC).", "r²SCAN relaxation of the glass in the DFT code, 6 runs (100 atoms): 198 to 371 s each on 16 vCPUs (AMD EPYC, Intel Xeon).", "levels of the glass in the DFT code, once with HSE06 and twice with dielectric-dependent PBE0, 6 runs (100 atoms): 230 to 503 s each on 16 vCPUs (AMD EPYC, Intel Xeon).", "melt and quench of the insulator on the channel with PET-MAD, 10 runs (273 atoms): 655 to 1,589 s each on 16 vCPUs (AMD EPYC, Intel Xeon).", "r²SCAN relaxation of the stack in the DFT code, 10 runs (369 atoms): 170 to 363 s each on 16 vCPUs (AMD EPYC, Intel Xeon)."]}